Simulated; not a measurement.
{"formula": "La3Y2ScTe6", "space_group": "C2/m", "property": "surface energy and work function", "of": {"face": "(1 1 -2)", "termination": "La3Y2ScTe6, with La3Y2ScTe6 at 3.13 Å beneath it as cut"}, "method": {"name": "r²SCAN+rVV10 on a slab", "program": "dft", "known_error": "In our r²SCAN tests, work functions were 0.2 eV too low on average and up to 0.7 (37 faces of 16 crystals), and five elements' mean surface energies within 21% of measurement; compounds' are untested."}, "notes": ["The surface stress is rough: in our test on one face of a metal, it went from 0.8 to 1.9 N/m with the mesh and the thickness.", "The cut breaks 5.1 La–Te (3.20 to 3.26 Å), 3.4 Y–Te (3.06 Å) and 1.7 Sc–Te (3.00 Å) bonds per nm², for the two new faces together.", "The slab is bare and stoichiometric. A learned potential (PET-OMat) chose its cut and starting positions, from which r²SCAN+rVV10 relaxed it. A reconstruction may have been missed, and no other thickness was tried.", "The values leave out spin–orbit coupling."], "values": {"surface_energy_J_per_m2": 0.52, "work_function_eV": 3.16, "tensile_surface_stress_averaged_over_directions_N_per_m": 2.2, "outer_atoms_move_out_from_slab_middle_A": {"Te": {"least": 0.22, "greatest": 0.46}, "La": -0.2, "Y": -0.29, "Sc": -0.35}}, "structure": {"cell": {"a": 19.359, "b": 4.396, "c": 8.898, "beta": 104.31}, "sites": [["La", "2a", 0, 0, 0], ["La", "4i", 0.3301, 0, 0.6642], ["Y", "4i", 0.3337, 0, 0.1672], ["Sc", "2c", 0, 0, 0.5], ["Te", "4i", 0.1576, 0, 0.5899], ["Te", "4i", 0.1703, 0, 0.0741], ["Te", "4i", 0.498, 0, 0.2697]], "relaxed_in": "r²SCAN+rVV10", "starting_structure": "a calculated one from the Alexandria database", "slab": {"atoms": 48, "thickness_A": 12.5, "surface_cell": {"a": 9.93, "b": 12.51, "gamma": 70.9}}}, "ground_state": {"method": "r²SCAN+rVV10", "program": "dft", "energy_above_hull_meV_per_atom": 27, "magnetic_order": "none"}, "run_times": {"this_property": ["The learned potential PET-OMat, first guess at the structure, which DFT may not use (12 atoms): 9 s on 4 vCPUs (AMD EPYC).", "The learned potential PET-OMat, screening and relaxations of candidate slabs, 3 runs (at most 112 atoms): from 36 s (1 face) to 5.8 min (16 faces) on 16 vCPUs, summing to 7.2 min.", "r²SCAN+rVV10 relaxation in a fixed cell, 4 runs (cell with vacuum): from 68 s (24 atoms, 45 k-points, 5 steps) to 4.0 min (48 atoms, 20 k-points, 6 steps) on 16 vCPUs (Intel Xeon), summing to 11 min.", "r²SCAN+rVV10 single point, 8 runs: from 77 s (12 atoms, 630 k-points) to 4.8 min (48 atoms, 42 k-points, cell with vacuum) on 16 vCPUs (Intel Xeon), summing to 19 min.", "Together these used 10 vCPU-hours.", "These runs were for 4 cuts of its faces together."]}}